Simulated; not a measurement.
{"formula": "Cs2Li3AlO4", "space_group": "Ibam", "property": "relaxed structure and formation energy", "method": {"name": "r²SCAN", "program": "dft", "known_error": "On oxides and halides in our tests, it missed measured formation enthalpies by 0.07 eV per atom and volumes by 1% on average. Its competing phases and elements may have used any of our builds. Put on one zero, their energies agreed within 0.13 meV per atom in nine of ten, but about one magnetic run in fifty ended in another state."}, "notes": ["A learned potential took the relaxation's first steps, and DFT finished it. No distortion of lower symmetry was looked for, except any that an order of spins or orbitals brings, so the crystal may be unstable against one.", "The hull is built from a list of measured and predicted phases of these elements, in the same method. Most of those were relaxed by a learned potential and then loosely by DFT, which in a few left the potential's cell as it was.", "A label such as Li1 counts that element's sites, in the structure's order.", "The formation energy is relative to bcc Cs, bcc Li, fcc Al and O₂ molecules.", "Our list of phases has no other structure of this formula, so none was compared.", "The gap in r²SCAN is typically 20 to 30% too narrow, by our tests."], "structure": {"cell": {"a": 4.978, "b": 9.873, "c": 11.87}, "sites": [["Cs", "8j", 0.2388, 0.1275, 0], ["Li", "4a", 0, 0, 0.25], ["Li", "8g", 0, 0.2399, 0.25], ["Al", "4b", 0.5, 0, 0.25], ["O", "16k", 0.2231, 0.3868, 0.1786]], "relaxed_in": "r²SCAN", "before_relaxation": {"source": "a guess, made by putting other elements into another crystal's structure, and relaxing or resizing it with learned potentials", "space_group": "Ibam", "cell": {"a": 5.001, "b": 9.923, "c": 11.762}, "sites": [["Cs", "8j", 0.244, 0.1264, 0], ["Li", "4a", 0, 0, 0.25], ["Li", "8g", 0, 0.2398, 0.25], ["Al", "4b", 0.5, 0, 0.25], ["O", "16k", 0.2235, 0.3868, 0.1793]]}}, "values": {"formation_energy_eV_per_atom": -2.194, "energy_above_hull_meV_per_atom": 0, "cohesive_energy_eV_per_atom": 4.3, "band_gap_eV": 4.76, "gap_is_direct": false, "least_direct_gap_eV": 4.78, "density_g_per_cm3": 4.3, "volume_Å3_per_atom": 14.58, "magnetic_order": "none", "dimensions_of_bonding": 3, "is_polar": false, "nearest_neighbours_Å": {"Al–O": 1.79, "Li–O": 1.97, "Cs–O": 3.19}, "neighbours": {"Cs": "8 O (2 at 3.19, 2 at 3.21 and 4 at 3.33 Å) [distorted CsO₈ cube; 2 more O at 3.82 Å]", "Li1": "4 O at 1.97 Å [LiO₄, with angles of 91, 111 and 129°]", "Li2": "4 O (2 at 2.01 and 2 at 2.05 Å) [LiO₄, with angles of 88, 104, 105 and 130°]", "Al": "4 O at 1.79 Å [AlO₄ tetrahedron, angles 103 to 123°]", "O": "1 Al at 1.79 Å, 3 Li (1 at 1.97, 1 at 2.01 and 1 at 2.05 Å) and 4 Cs (1 at 3.19, 1 at 3.21 and 2 at 3.33 Å)"}, "shortest_distances_of_other_pairs_Å": {"Li–Li": 2.37, "Li–Al": 2.49, "Cs–Li": 3.38, "Cs–Cs": 3.46, "Cs–Al": 3.48}, "lowest_mixture_of_other_formulas": [{"formula": "Li2O", "space_group": "Fm-3m", "share_of_atoms": 0.45, "formation_energy_eV_per_atom": -1.982, "structure_is_from": "the Materials Project"}, {"formula": "Cs3AlO3", "space_group": "P2_1/c", "share_of_atoms": 0.35, "formation_energy_eV_per_atom": -2.091, "structure_is_from": "the Materials Project"}, {"formula": "CsAlO2", "space_group": "Fd-3m", "share_of_atoms": 0.2, "formation_energy_eV_per_atom": -2.773, "structure_is_from": "the Materials Project"}], "energy_above_that_mixture_meV_per_atom": -16}, "notes_on_the_results": {"notes": ["Through its 4 O, Li1 shares edges with 2 Li and 2 Al, and corners with 4 Li (Li–O–Li 128°). Through its 4 O, Li2 shares edges with 3 Li and 1 Al, and corners with 2 Li (Li–O–Li 128°) and 2 Al. Through its 4 O, Al shares edges with 4 Li, and corners with 4 Li. That count leaves out Cs.", "The relaxed crystal is itself among the listed phases, one built by analogy with a form of Cs₂Li₃GaO₄.", "No moments survive from a start with parallel spins.", "The band gap is indirect, from the zone-boundary point k = (0, 0, 1) to Γ. The least direct gap lies at the zone-boundary point k = (0, 0, 1). Here k is in the reciprocal axes of the conventional cell."]}, "run_times": {"relaxation_and_ground_state": ["The learned potential PET-MAD, first guess at the structure, which DFT may not use (20 atoms): 11 s on 4 vCPUs (Intel Xeon).", "r²SCAN single point, 2 runs (20 atoms): 15 s (45 k-points, spin-polarised) and 20 s (144 k-points) on 4 vCPUs (Intel Xeon).", "r²SCAN relaxation (20 atoms, 45 k-points, 6 steps): 8 s on 16 vCPUs (AMD EPYC).", "r²SCAN single point with band energies (20 atoms, 45 k-points, bands at 71 k-points): 9 s on 16 vCPUs (AMD EPYC).", "r²SCAN single point with band energies (20 atoms, 45 k-points, bands at 8 k-points): 12 s on 4 vCPUs (AMD EPYC).", "Together these used 8.4 vCPU-minutes."]}}